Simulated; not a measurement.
{"formula": "MgCo3O(PO4)3", "space_group": "P-1", "property": "refractive index and optical absorption", "method": {"name": "r²SCAN+U by independent particles, moved to HSE06's gap, without excitons, local fields, phonons or spin–orbit coupling", "program": "dft", "known_error": "We have no test on magnets, and in our tests on 54 other crystals with direct gaps over 1.2 eV, it missed the refractive index measured below the gap by 3% on average."}, "notes": ["The onsets share the error of HSE06's gap. In our tests on 44 magnetic insulators of 3d metals, HSE06 missed the measured gap, mostly an edge of absorption, by 0.7 eV on average, and was usually too wide.", "The remaining notes are on the crystal's structure and ground state.", "In our tests on oxides, the gap in r²SCAN with a U missed measured ones by 0.5 eV on average, and was about as often too wide as too narrow.", "r²SCAN+U can choose the wrong magnetic order, or give one to a crystal that really has none.", "With a U, an order of the d orbitals can distort a crystal far more than it really does."], "caution": "Some of these results are doubtful; see the notes after them.", "values": {"refractive_index_at_long_wavelengths": 2.01, "electronic_permittivity": 4.03, "refractive_index_at_589_nm": 2.22, "refractive_index_at_589_nm_by_polarisation": {"at 30° from c": 2.06, "at 34° from a": 2.24, "at 45° from b": 2.33}, "birefringence_at_long_wavelengths": 0.138, "birefringence_at_589_nm": 0.274, "abbe_number": null, "onset_of_direct_absorption_at_1_per_μm_eV": 2.35, "onset_above_band_gap_eV": 0.01, "onset_of_direct_absorption_at_10_per_μm_eV": 2.63, "direct_absorption_at_589_nm_per_μm": 0, "efficiency_of_an_ideal_solar_cell_0.5_μm_thick_by_direct_absorption_percent": 15.1}, "structure": {"cell": {"a": 6.227, "b": 7.447, "c": 9.821, "alpha": 80.15, "beta": 85.13, "gamma": 89.53}, "sites": [["Mg", "2i", 0.239, 0.3685, 0.1743], ["Co", "1a", 0, 0, 0], ["Co", "1d", 0.5, 0, 0], ["Co", "2i", 0.2113, 0.7997, 0.5731], ["Co", "2i", 0.2572, 0.3483, 0.7926], ["P", "2i", 0.2427, 0.7293, 0.2413], ["P", "2i", 0.2573, 0.6794, 0.8861], ["P", "2i", 0.2634, 0.2137, 0.4998], ["O", "2i", 0.0534, 0.7961, 0.9084], ["O", "2i", 0.0541, 0.6235, 0.2012], ["O", "2i", 0.1121, 0.2738, 0.3823], ["O", "2i", 0.1671, 0.0347, 0.5901], ["O", "2i", 0.2178, 0.7636, 0.3877], ["O", "2i", 0.2391, 0.6307, 0.7402], ["O", "2i", 0.2431, 0.4877, 0.9729], ["O", "2i", 0.2613, 0.1186, 0.9076], ["O", "2i", 0.2658, 0.9128, 0.1384], ["O", "2i", 0.2709, 0.3521, 0.5972], ["O", "2i", 0.4302, 0.5998, 0.2148], ["O", "2i", 0.4713, 0.7747, 0.8933], ["O", "2i", 0.4796, 0.1816, 0.4273]], "relaxed_in": "r²SCAN+U (U = 2.3 eV on Co)", "starting_structure": "a calculated one from the Materials Project"}, "ground_state": {"method": "r²SCAN+U", "program": "dft", "energy_above_hull_meV_per_atom": 78, "magnetic_order": "antiferromagnetic", "kind_of_order_is_decided_in_this_method": false}, "notes_on_the_results": {"notes": ["Every transition is moved up by 1.31 eV, which makes the least direct gap 2.35 eV, as in HSE06. That is also its band gap, to within 0.02 eV.", "The transition across r²SCAN+U's least direct gap is forbidden or nearly so: its Kane energy 2|p|²/m is under 0.01 eV. No transition at that point up to 3.0 eV higher has a mean Kane energy of 1 eV.", "The polarisations' onsets lie close together: their spread, from where one reaches 1 per μm to where all do, is 0.04 eV.", "Up to 9 eV, the mean ε₂, smoothed by 0.1 eV, has peaks of 1.9 at 2.8 eV, 3.7 at 3.8 eV and 2.1 at 5.5 eV.", "The mean index rises by 0.3353 from 656 to 486 nm, for an Abbe number of 3.6, which doesn't count, since the crystal absorbs at or near those wavelengths.", "Sunlight (AM1.5G) offers 8.3 mA/cm² above the band gap of 2.34 eV, of which a film 500 nm thick on a mirror, with no reflection at its front, absorbs 8.0. With only the radiative loss of a perfect absorber with that gap, a film's efficiency would be 15.1%. That is as uncertain as the absorption near the edge.", "The shift exceeds the gap that it corrects, so the strength of the absorption near the edge is uncertain. Where that absorption is strong, the index is uncertain too, even at long wavelengths. In a magnet one shift for all transitions is crude, and those within an ion's own shell, which colour many such crystals, are missing.", "The remaining notes are on the crystal's structure and ground state.", "The crystal's relaxation began in space group P2_1/m with 40 atoms in the primitive cell, and didn't keep that symmetry."]}, "run_times": {"this_property": ["HSE06 single point with band energies (80 atoms, 8 k-points, bands at 2 k-points, spin-polarised): 5.4 min on 32 vCPUs (Intel Xeon).", "r²SCAN+U single point with independent-particle optics (80 atoms, 45 k-points, 574 bands, k·p interpolation between the k-points, spin-polarised): 11 min on 32 vCPUs (Intel Xeon).", "r²SCAN+U single point with independent-particle optics (80 atoms, 45 k-points, 1 k-point for the optics, 157 empty bands, spin-polarised): 10 min on 16 vCPUs (AMD EPYC).", "Together these used 11 vCPU-hours."]}}